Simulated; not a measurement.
{"material": "amorphous Al₅₁Si₂₅Zr₂₄ oxide", "nominal_atomic_percent": {"Al": 18.58, "O": 63.57, "Si": 9.11, "Zr": 8.74}, "how_its_cells_were_made": "The learned potential PET-MAD-S 1.6 cooled 6 melts of about 99 atoms (starting temperature 3300 to 4300 K) at 73 to 95 K/ps, with its pressure corrected to DFT's, to 45% of their starting temperature, and then to 300 K in a few ps. VASP, in r²SCAN+rVV10 without spin, then relaxed each glass's atoms and volume at 0 K. Springs kept the hot anions from pairing. So fast a quench leaves more disorder than a real glass has, and the composition may really crystallise or unmix.", "cell": "Number 3 of 6. One cell's values scatter about the glass's.", "atoms_in_the_cell": {"Al": 18, "O": 63, "Si": 9, "Zr": 9}, "structure": {"method": "A learned potential's quench, last relaxed in r²SCAN+rVV10 by our DFT code.", "cubic_cell_side_angstrom": 10.494, "positions_angstrom": {"Al": [[9.95, 3.42, 1.74], [1.83, 9.34, 10.31], [10.37, 9.75, 2.58], [8.37, 9.12, 0.51], [3.58, 4.38, 8.52], [5.08, 4.07, 3.92], [6.55, 8.26, 4.02], [10.06, 1.12, 10.37], [9.07, 1.86, 3.81], [6.21, 5.85, 6.29], [2.63, 9.54, 2.35], [9.96, 8.68, 8.27], [1.02, 6.47, 8.72], [2.61, 1.7, 9.58], [10.25, 4.54, 4.19], [8.83, 2.78, 8.17], [0.5, 3.96, 9.25], [3.76, 2.11, 6.71]], "O": [[4.47, 4.38, 10.25], [1.21, 3.98, 5.02], [2.76, 1.17, 7.91], [5.9, 3.92, 2.36], [7.94, 7.33, 3.69], [9.26, 8.4, 5.72], [10.02, 6.06, 4.93], [8.78, 3.64, 4.61], [2.38, 1.51, 5.49], [1.33, 0.17, 3.0], [6.68, 8.36, 0.37], [3.88, 8.24, 7.34], [0.12, 2.55, 3.12], [1.1, 8.3, 9.06], [9.73, 6.93, 8.2], [6.48, 8.05, 7.98], [10.37, 10.04, 7.25], [2.38, 6.37, 1.27], [7.45, 6.22, 9.52], [9.64, 10.38, 1.04], [2.89, 8.14, 3.33], [8.33, 2.69, 2.1], [4.3, 2.56, 4.26], [4.84, 7.15, 9.7], [0.87, 5.01, 7.6], [5.77, 10.44, 9.01], [4.16, 1.67, 0.01], [2.61, 3.42, 2.11], [4.31, 9.45, 5.18], [2.81, 6.1, 8.69], [6.77, 9.63, 5.16], [1.18, 8.82, 1.35], [10.2, 5.02, 2.42], [0.1, 2.53, 8.05], [9.1, 4.38, 8.83], [2.34, 6.29, 5.88], [4.12, 5.5, 3.59], [4.78, 2.95, 8.3], [1.27, 0.56, 10.01], [0.51, 5.56, 10.15], [9.31, 7.69, 0.78], [2.23, 3.42, 9.39], [10.4, 2.84, 0.19], [10.37, 8.07, 3.29], [5.7, 7.11, 5.15], [9.07, 0.04, 3.61], [3.06, 3.85, 6.81], [3.71, 0.45, 2.81], [5.78, 9.26, 2.77], [7.31, 0.16, 0.3], [7.51, 0.09, 7.37], [6.57, 2.81, 0.06], [4.9, 5.7, 7.49], [9.87, 1.45, 5.51], [5.1, 1.08, 6.26], [7.79, 5.71, 6.92], [6.05, 1.31, 2.21], [8.64, 1.39, 9.23], [7.26, 1.79, 4.6], [8.62, 9.33, 9.22], [3.43, 9.54, 0.57], [6.23, 4.3, 5.27], [7.64, 2.9, 6.99]], "Si": [[4.13, 6.95, 8.26], [1.82, 4.82, 6.26], [9.38, 7.42, 4.42], [8.5, 5.83, 8.34], [6.74, 2.68, 1.7], [6.43, 7.49, 9.52], [5.09, 2.89, 9.9], [7.46, 0.13, 9.06], [7.47, 3.19, 5.45]], "Zr": [[3.63, 7.48, 4.91], [0.91, 1.19, 6.81], [5.28, 0.58, 4.18], [8.68, 10.27, 5.72], [2.28, 1.97, 3.48], [0.37, 6.78, 1.45], [5.4, 10.2, 0.94], [3.62, 5.02, 1.62], [5.51, 9.65, 6.97]]}}, "density": {"method": "The volume that VASP's r²SCAN+rVV10 gave after the learned potential's quench.", "known_error": "It was 4% from the measured density (root mean square) in 45 oxide glasses and dense films.", "g_per_cm3": 3.69}, "thermal_conductivity": {"method": "Calculated by the harmonic theory of Allen and Feldman, in r²SCAN+rVV10 without spin, by our plane-wave PAW DFT code. That relaxed the cell's atoms again at its volume, to 0.003 eV/Å, and found its force constants by perturbation theory, at 500 eV and Γ. They were interpolated to 4×4×4 wavevectors, with the long-ranged forces of the Born charges. A mode's diffusivity sums its couplings to the others by the heat flux, and we gave that sum's delta function a Gaussian's standard deviation of 1.4 meV, which is four spacings of the lower half of the modes. The modes have Bose–Einstein statistics, and the structure is frozen at every temperature. Anharmonicity, the long free paths of sound waves, any electrons' heat and a film's interfaces are left out.", "known_error": "It usually reads low, and it failed its check on films. For about 55 bulk oxide glasses at room temperature, it gave a median 0.8 of the measured value, and 0.65 to 1.1 for eight in ten. About a quarter of those were measured as diffusivities, which we multiplied by our own heat capacities. For 19 oxide and nitride films the median was 0.8 too, but that range was 0.5 to 1.6, and it predicted the changes between one laboratory's films no better than assuming none. In–Zn and In–Ga–Zn oxides read 0.45 to 0.75, and no oxide of Hf or Zr could be checked. Other temperatures are nearly unchecked, and the cold values can be much lower still, as Si₃N₄'s was at 100 K.", "at_300_k_w_per_m_k": 1.03, "along_x_y_and_z_at_300_k_w_per_m_k": [1.07, 1.08, 0.94], "by_temperature_w_per_m_k": {"100 K": 0.433, "150 K": 0.653, "200 K": 0.819, "250 K": 0.94, "300 K": 1.03, "400 K": 1.15, "500 K": 1.21, "600 K": 1.26}}, "dielectric_response": {"method": "Perturbation theory in r²SCAN+rVV10 by our DFT code, on a shifted 2×2×2 mesh, with the ions' part from the harmonic modes at Γ. One soft mode can dominate that part in a cell.", "known_error": "These weren't themselves checked against measurements. In 356 oxide cells both constants were a median 2% above those of a method in VASP, whose static constant erred by about 25% against measured oxides. That one was 1.6 to 1.8 times too high for five of nine films with much La or Zr, and only 0.4 to 0.6 of the four highest measured constants, those of Nb₂O₅, SrTa₂O₆, LaLuO₃ and a bismuth borate.", "electronic_dielectric_constant": 3.18, "static_dielectric_constant": 10.9, "mean_born_charges_e": {"Al": 2.92, "O": -1.97, "Si": 3.33, "Zr": 4.64}}, "run_times": ["r²SCAN+rVV10 relaxation, perturbation theory with a field and Allen–Feldman sums in our DFT code (99 atoms): 442 s on 16 vCPUs (AMD EPYC)."]}